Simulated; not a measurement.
{"formula": "W3Al", "space_group": "Pm-3n", "property": "relaxed structure and formation energy", "method": {"name": "r²SCAN", "program": "our DFT code", "known_error": "On alloys and other crystals with few anions or none in our tests, it missed measured formation enthalpies by 0.05 eV per atom and volumes by 1.5% on average. Its competing phases and elements may have used one too. Put on one zero, their energies agreed within 0.13 meV per atom in nine of ten, but about one magnetic run in fifty ended in another state."}, "notes": ["A learned potential took the relaxation's first steps, and DFT finished it. No distortion of lower symmetry was looked for, except any that an order of spins or orbitals brings, so the crystal may be unstable against one.", "The values with spin–orbit coupling rest on a further run, with no atom moved. All the others leave it out. In our tests on six compounds, our DFT code and VASP differed by 0.01 eV per atom on average in the coupling's effect on the formation energy.", "The hull is built from a list of measured and predicted phases of these elements, in the same method. Most of those were relaxed by a learned potential and then loosely by DFT, which in a few left the potential's cell as it was.", "In our tests the cohesive energies of 22 transition metals missed by 0.4 eV per atom on average, and a compound carries its elements' errors in proportion.", "The states at the Fermi level are averaged over about 0.1 eV.", "The formation energy is relative to bcc W and fcc Al.", "Our list of phases has no other structure of this formula, so none was compared."], "values": {"formation_energy_eV_per_atom": -0.082, "energy_above_hull_meV_per_atom": 0, "cohesive_energy_eV_per_atom": 6.96, "band_gap_eV": 0.0, "states_at_fermi_level_per_eV_per_atom": 0.39, "unenhanced_sommerfeld_coefficient_mJ_per_K2_per_mol_of_atoms": 0.91, "density_g_per_cm3": 15.63, "volume_Å3_per_atom": 15.36, "magnetic_order": "none", "formation_energy_with_spin_orbit_eV_per_atom": -0.064, "band_gap_with_spin_orbit_eV": 0.0, "states_at_fermi_level_with_spin_orbit_per_eV_per_atom": 0.39, "dimensions_of_bonding": 3, "is_polar": false, "nearest_neighbours_Å": {"W–W": 2.49, "W–Al": 2.78}, "neighbours": {"W": "10 W (2 at 2.49 and 8 at 3.04 Å) and 4 Al at 2.78 Å", "Al": "12 W at 2.78 Å [icosahedron]"}, "lowest_mixture_of_other_formulas": [{"formula": "W", "share_of_atoms": 0.656}, {"formula": "W3Al8", "space_group": "C2/m", "share_of_atoms": 0.344, "formation_energy_eV_per_atom": -0.2, "structure_is_by_analogy": true}], "energy_above_that_mixture_meV_per_atom": -13}, "structure": {"cell": {"a": 4.972}, "sites": [["W", "6c", 0.25, 0, 0.5], ["Al", "2a", 0, 0, 0]], "relaxed_in": "r²SCAN", "before_relaxation": {"source": "a calculated one from the Alexandria database", "space_group": "Pm-3n", "cell": {"a": 5.001}, "sites": [["W", "6c", 0.25, 0, 0.5], ["Al", "2a", 0, 0, 0]]}}, "notes_on_the_results": {"notes": ["The relaxed crystal is itself among the listed phases, one built by analogy with a form of Mo₃Al.", "No lower state came from starting with parallel spins."]}, "run_times": {"relaxation_and_ground_state": ["The learned potential PET-MAD, first guess at the structure, which DFT may not use (8 atoms): 11 s on 4 vCPUs (AMD EPYC).", "Our DFT code, r²SCAN single point, 5 runs (8 atoms): from 4 s (256 k-points, light settings) to 6 s (686 k-points) on 4 vCPUs (AMD EPYC), summing to 25 s.", "Our DFT code, r²SCAN relaxation (8 atoms, 500 k-points, 5 steps): 6 s on 4 vCPUs (AMD EPYC).", "Our DFT code, r²SCAN single point with band energies (8 atoms, 500 k-points, bands at 100 k-points): 9 s on 4 vCPUs (AMD EPYC).", "Our DFT code, r²SCAN single point with density of states (8 atoms, 128 k-points, 1,024-point k-mesh for the density of states): 6 s on 4 vCPUs (AMD EPYC).", "Our DFT code, r²SCAN+SOC single point with density of states (8 atoms, 128 k-points, 1,024-point k-mesh for the density of states): 6 s on 16 vCPUs (AMD EPYC).", "Together these used 5.4 vCPU-minutes."]}}